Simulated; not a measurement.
{"formula": "Ta2Mn3Sn", "space_group": "P6_3/mmc", "property": "Bader charges", "method": {"name": "r²SCAN, with Bader's analysis of the density", "program": "our DFT code", "known_error": "In our tests on over 100 crystals, our DFT code's and VASP's mean charges of an element differed by 0.01 e in the median, and by about 0.3 e at most, in perchlorates, where our DFT code's match a calculation with all the electrons."}, "notes": ["Sites are numbered by element in the order of the structure's list, and are given only where an element's atoms differ by 0.05 e or more.", "A range is over the atoms of one site, which the magnetic order or its distortion makes unlike.", "A Bader charge is not an oxidation state: in a salt it's usually smaller, and in an alloy it also counts how the atoms share the space.", "Our own script averages the atoms' charges, and gives any maximum of the density on a bond between two like atoms of a non-metal or metalloid to those atoms.", "Electrons between the atoms, as in an electride, count as an atom's unless the density has a maximum there.", "The values leave out spin–orbit coupling.", "The remaining notes are on the crystal's structure and ground state.", "r²SCAN puts grey tin, the reference for Sn, about 0.1 eV per atom too far below white tin, the metal (against the real difference in Mehl et al., arXiv:2010.07168). So a metal's formation energy can be about 0.1 eV too high for each Sn atom, as our fit to measured intermetallics also finds, with a wide scatter. That changes its energy above the hull only where elemental Sn is a competing phase.", "A non-collinear magnetic order, of which none was calculated, may be lower.", "r²SCAN can give a metal moments that are too large, or that the real one lacks, and can choose the wrong order.", "r²SCAN's large moments on Mn made several metals' volumes over 5% too large in our tests."], "caution": "The crystal's structure or ground state is in some doubt; see the notes after the results.", "structure": {"cell": {"a": 5.099, "c": 8.445}, "sites": [["Ta", "4f", "1/3", "2/3", 0.0666], ["Mn", "6h", 0.823, 0.646, 0.25], ["Sn", "2a", 0, 0, 0]], "relaxed_in": "r²SCAN", "starting_structure": "a guess, made by putting other elements into a structure that a learned potential had relaxed, and scaling its cell"}, "values": {"mean_charges_e": {"Ta": 0.57, "Mn": -0.14, "Sn": -0.73}, "charges_of_unlike_sites_e": {"Mn": {"from": -0.18, "to": -0.11}}, "mean_basin_volumes_Å3": {"Ta": 17.6, "Mn": 13.4, "Sn": 19.6}}, "ground_state": {"method": "r²SCAN", "program": "our DFT code", "energy_above_hull_meV_per_atom": 56, "magnetic_order": "antiferromagnetic"}, "notes_on_the_results": {"notes": ["The remaining notes are on the crystal's structure and ground state.", "In its magnetic order, a distortion strains the crystal by up to 0.7% and shifts atoms by up to 0.08 Å, which is averaged out in the structure that is given."]}, "run_times": {"this_property": ["Our DFT code, r²SCAN single point with Bader charges (24 atoms, 224 k-points, spin-polarised): 1.7 min on 16 vCPUs (Intel Xeon)."]}}